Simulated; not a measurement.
{"formula": "In3GaO6", "space_group": "Ia-3", "property": "point defect", "of": {"defect": "Sn on In's site"}, "method": {"name": "DD-RSH-CAM supercell at one k-point, with the atoms held where r²SCAN left them after a search in PBEsol, and corrected for its size", "program": "VASP 6.6.1, with our DFT code for the band gap and the permittivities, and pydefect 0.10.1 for the correction", "known_error": "Seventeen donors' levels were 0.19 eV from measured ones on average, but the six deeper than 0.1 eV were 0.4 off and the worst 1.7."}, "notes": ["Charges from +1 to −1 were calculated, in a supercell of 80 atoms whose images lie 9.9 Å apart. There, at one mean-value k-point, away from Γ, VASP relaxed eight defect structures with PBEsol, and then, with r²SCAN, the best at each charge that the defect held. A relaxation stops, often at its first step in the second functional, once it is predicted to gain under 4 meV more in the first or 8 meV in the second, and that gain is counted. One that runs out of steps may have up to 50 meV left. The size correction (after Kumagai and Oba) uses a static permittivity of 11.2.", "A DX centre isn't ruled out, since the search has missed that deep state of charge −1 in other such donors. Only the nearest neighbours are listed, so longer bonds may be left out.", "The remaining notes are on the crystal's structure and ground state.", "The gap of an oxide of Zn, Cd, In or tetravalent Sn in r²SCAN is often half the real one."], "caution": "Some of these results are doubtful; see the notes after them.", "structure": {"cell": {"a": 9.935}, "sites": [["In", "24d", 0.2864, 0, 0.25], ["Ga", "8a", 0, 0, 0], ["O", "48e", 0.0868, 0.1331, 0.6291]], "relaxed_in": "r²SCAN", "starting_structure": "an ordered model of a disordered alloy, made by putting other elements into a structure from the Materials Project or the Crystallography Open Database and relaxing it with the learned potential PET-OMat"}, "values": {"host_band_gap_eV": 3.82, "stable_charges": [1, 0], "further_charges_may_be_stable": true, "transition_levels": [{"charges": "+1/0", "above_valence_band_eV": 3.8, "below_conduction_band_eV": 0.02, "kind": "shallow donor"}]}, "ground_state": {"method": "r²SCAN", "program": "our DFT code", "energy_above_hull_meV_per_atom": 39, "magnetic_order": "none"}, "notes_on_the_results": {"notes": ["VASP then ran DD-RSH-CAM on two of the defect's structures and on the perfect cell, with the atoms held. Those are the states that were stable in r²SCAN or might become so, and the hybrid hasn't tested any other charge. The valence-band top is the perfect cell's highest level, moved by r²SCAN's step from its k-point to the true top, and the gap of 3.8 eV is DD-RSH-CAM's by our DFT code. DD-RSH-CAM's share of exact exchange falls from 100% at short range to 23% at long range, which is the inverse of the crystal's electronic permittivity, and is half way between at 0.3 Å.", "As the Fermi level rises through the gap, the defect's charge goes from +1 to 0. (+1/0) is shallow: no deeper state of its electron was found, and a hydrogen-like model with a calculated band mass of 0.22 free-electron masses binds it by roughly 0.023 eV. No negative state was found to be stable in the gap.", "Counting from the valence-band top, the study from r²SCAN's energies, in HSE06's gap of 2.7 eV, has (+1/0) shallow, about 0.023 eV from the conduction-band bottom by a hydrogen-like model.", "At a charge of +1, it has 6 O at 2.06 to 2.12 Å, where In had 6 O at 2.13 to 2.22 Å.", "In DD-RSH-CAM some of the charge is in a band at a charge of 0, so that state is left out.", "These further numbers aren't settled. A state at a charge of 0 isn't counted, since some of the charge is in a band. If it is counted, then by DD-RSH-CAM's own states, at +1 and 0, (+1/0) lies 0.37 eV inside the conduction band. The energy of so spread an electron depends on the cell. At its one k-point, the perfect crystal's lowest empty level lies 1.02 eV above the conduction-band bottom, and the electron gains up to 0.42 eV by exchange with itself.", "A shallow level's depth isn't the hybrid's own, since the model takes its mass and permittivity from the study in r²SCAN. In our tests on nine oxides of Zn, Cd or main-group metals, DD-RSH-CAM's gap was always wider than the measured one, by 0.7 eV on average. So this gap may be too wide, and levels may lie nearer one edge or both than is given.", "The remaining notes are on the crystal's structure and ground state.", "Another structure of this formula, one from Alexandria in space group R-3, lies 19 meV per atom below the crystal."]}, "run_times": {"this_property": ["Our DFT code, r²SCAN DFPT permittivity and Born charges with their ground state (40 atoms, 32 k-points, 32-point k-mesh for the density and further k-points of its own for the field's response): 74 s on 16 vCPUs (AMD EPYC).", "Our DFT code, RPA@r²SCAN dielectric matrix at one q-point with its ground state (40 atoms, 1 k-point, 2,045 empty bands, 150 eV screening cutoff): 52 s on 16 vCPUs (AMD EPYC).", "Our DFT code, DD-RSH-CAM single point (40 atoms, 3×3×3 k-mesh): 96 s on 16 vCPUs (AMD EPYC).", "Our DFT code, DD-RSH-CAM's screened stand-in single point with band energies (40 atoms, 3×3×3 k-mesh, bands at 2 k-points): 2.6 min on 16 vCPUs (AMD EPYC).", "Our DFT code, r²SCAN single point (40 atoms, 3×3×3 k-mesh): 15 s on 4 vCPUs (Intel Xeon Platinum 8259CL).", "Our DFT code, HSE06 single point with band energies (40 atoms, 3×3×3 k-mesh, bands at 2 k-points): 2.5 min on 16 vCPUs (AMD EPYC).", "Our DFT code, r²SCAN single point with band energies (40 atoms, 32 k-points, bands at 4 k-points): 28 s on 4 vCPUs (AMD EPYC).", "Our DFT code, r²SCAN DFPT Γ-point phonons, permittivity and Born charges with their ground state (40 atoms, 32 k-points, 32-point k-mesh for the density and further k-points of its own for the field's response): 2.5 min on 16 vCPUs (AMD EPYC).", "pydefect, finite-size charge corrections, 8 runs: 2 to 3 s each on 4 vCPUs (AMD EPYC), summing to 18 s.", "Its runs, timed or not, include those on the perfect crystal, and the semilocal search for the defect's structures."]}}